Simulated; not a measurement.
{"formula": "HfPd14Al", "space_group": "P4/mmm", "property": "optical response and colour of a metal", "method": {"name": "r²SCAN", "program": "dft", "known_error": "In our tests on 21 metals, its reflectance near 633 nm missed the measured one by 4 percentage points in the median, but by 19 to 28 in copper, TiN and AuAl₂, and in an earlier test by 38 in VN."}, "notes": ["The spectrum is that of independent particles, without local fields or spin–orbit coupling. The free electrons' damping isn't calculated, but taken as 0.1 eV. The transitions between bands are smeared by 0.1 eV, and their lifetimes, which would smooth peaks and dips, are left out.", "A reflectance is a flat surface's at normal incidence, and the colour is that of its mirror reflection in daylight. They and ε are means over polarisations. The film is free-standing and has that mean ε, and the sunlight is AM1.5G. The sphere is far smaller than the wavelength, and a value for a range is a mean over photon energy.", "The lowest plasmon is taken as the first energy at which ε₁ rises through zero with an ε₂ under 2, or under 5 if that zero is sharp."], "values": {"unscreened_plasma_energy_of_free_electrons_eV": 4.25, "least_unscreened_plasma_energy_over_polarisations_eV": 3.83, "polarisation_of_plasmon_and_onset": "across c", "lowest_plasmon_eV": null, "interband_onset_eV": null, "reflectance_percent": {"450 nm": 58, "550 nm": 59, "633 nm": 62, "650 nm": 63}, "permittivity_at_633_nm": {"ε1": -7.5, "ε2": 21}, "interband_ε2": {"0.5 eV": 76, "0.75 eV": 60, "1 eV": 45, "1.25 eV": 32, "1.5 eV": 28, "2 eV": 20, "3 eV": 13, "5 eV": 6.0}, "plasmonic_quality_−ε1/ε2_at_633_nm": 0.36, "colour_CIELAB": {"L*": 81, "a*": 2, "b*": 2, "C*": 2}, "sunlight_absorbed_by_an_opaque_piece_percent": 34, "daylight_through_a_10_nm_film_percent": 23, "width_of_hyperbolic_range_eV": 0.0, "absorption_of_a_small_sphere_in_water_um2_per_um3": {"400 to 700 nm": 16, "700 to 1350 nm": 4.3}, "mean_interband_ε2_from_800_to_2500_nm": 46}, "structure": {"cell": {"a": 5.572, "c": 7.771}, "sites": [["Hf", "1a", 0, 0, 0], ["Pd", "1b", 0, 0, 0.5], ["Pd", "1d", 0.5, 0.5, 0.5], ["Pd", "2e", 0, 0.5, 0.5], ["Pd", "2f", 0, 0.5, 0], ["Pd", "8r", 0.2519, 0.2519, 0.2452], ["Al", "1c", 0.5, 0.5, 0]], "relaxed_in": "r²SCAN", "starting_structure": "a calculated one from the Alexandria database"}, "ground_state": {"method": "r²SCAN", "program": "dft", "energy_above_hull_meV_per_atom": 37, "magnetic_order": "none"}, "notes_on_the_results": {"notes": ["The free electrons' plasma energy is 4.25 eV (4.4 across c and 3.8 along c). The plasmon is given for light polarised across c, where the crystal conducts best. That polarisation's ε₁ first rises through zero at 8.41 eV, but with an ε₂ of 2.6 that is too damped to count as a plasmon. With such a loss a zero counts only if its width is under a fifth of its energy, and this one's width is more than that energy. That polarisation has no plasmon up to 24 eV.", "For light polarised across c, the ε₂ of the transitions between bands is already over 1 at 0.3 eV, the lowest energy that is looked at, so no onset is given.", "At 633 nm, depending on the polarisation, it reflects 63% across c and 61% along c, a contrast of 2 points.", "The absorption of a small sphere of it in water has no strong, clear peak between 0.5 and 5 eV, but rises to 87 μm² per μm³ by 5 eV. The sphere's plasmon needs ε₁ near −3.5 and a small ε₂.", "From 7.69 eV to 7.97 eV, ε₁ is negative for one polarisation and positive for another. But to count as hyperbolic it has to be larger in size than ε₂ in both, and no such range is 0.05 eV wide. Within that stretch it comes nearest at 7.75 eV, where ε is −0.09 + 2.8i across c and 0.08 + 2.6i along c."]}, "run_times": {"this_property": ["r²SCAN single point with independent-particle optics (16 atoms, 256 k-points, 291 bands, k·p interpolation between the k-points): 4.6 min on 4 vCPUs (Intel Xeon)."]}}